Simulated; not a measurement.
{"formula": "RhPt4Cu4", "space_group": "I4/mmm", "property": "orbital make-up of the electronic states", "method": {"name": "r²SCAN, with Löwdin's projections of the states", "program": "our DFT code", "known_error": "In our tests on 61 crystals, our DFT code and VASP agreed within 0.05 eV on a centre and 1 point on a share nine times in ten, but another choice of orbitals often changes a share by 10 to 60% of itself, and typically moves a centre by 0.1 eV, or by 0.3 for an early metal's d and 0.7 for a metal's p."}, "notes": ["Our DFT code projects the states on free atoms' orbitals, made orthogonal by Löwdin's method, and our own script averages over energy, so counts and shares are approximate.", "A shell's centre is the mean energy of the middle 80% of its filled states, over all its element's atoms, and its marks are the means around their 10% and 90% points. Its count includes its share of the bonds, so a formally empty shell has one too.", "Energies are from the Fermi level, and states are counted down to −12 eV. A shell may have gaps between its marks, so its centre is a mean and needn't be a level. Weight in a distant band can pull a mark far out, and the centre too.", "Densities of states are of both spins, and are converged to about 5%, except beside narrow peaks and in dips. Those at the Fermi level are averaged over about 0.1 eV, so beside a steep edge they take in its tail.", "The rest of the states lies in shells that aren't named, such as most elements' outer s, or in no orbital, as between the atoms. Most metals' empty p shells aren't projected on, so their neighbours' counts and shares take in part of that weight.", "These states are calculated without spin–orbit coupling, which would split Pt 5d."], "structure": {"cell": {"a": 8.015, "c": 3.82}, "sites": [["Rh", "2a", 0, 0, 0], ["Pt", "8h", 0.3316, 0.3316, 0], ["Cu", "8i", 0.3396, 0, 0]], "relaxed_in": "r²SCAN", "starting_structure": "a calculated one from the Alexandria database"}, "values": {"filled_shells": {"Rh 4d": {"electrons_per_atom": 8.4, "centre_eV": -2.27, "lower_mark_eV": -5.5, "upper_mark_eV": -0.3}, "Pt 5d": {"electrons_per_atom": 9.0, "centre_eV": -3.32, "lower_mark_eV": -5.7, "upper_mark_eV": -0.6}, "Cu 3d": {"electrons_per_atom": 9.7, "centre_eV": -2.51, "lower_mark_eV": -4.2, "upper_mark_eV": -1.2}}, "states_at_the_fermi_level_per_eV_per_atom": 0.83, "mean_states_per_eV_per_atom_in_ranges_from_the_fermi_level": {"−1.5 to 0 eV": 1.4, "−0.3 to 0 eV": 1.12, "0 to 0.3 eV": 0.59, "0 to 1.5 eV": 0.42}, "shares_at_the_fermi_level_percent": {"Pt 5d": 50, "Rh 4d": 25, "Cu 3d": 13, "the rest": 12}, "states_at_the_fermi_level_per_eV_per_atom_of_its_element": {"Rh 4d": 1.85, "Pt 5d": 0.93, "Cu 3d": 0.24}}, "ground_state": {"method": "r²SCAN", "program": "our DFT code", "energy_above_hull_meV_per_atom": 94, "magnetic_order": "none"}, "notes_on_the_results": {"notes": ["Within 1.5 eV of the Fermi level the density of states, per eV and atom and averaged over about 0.1 eV, is highest (1.70) at −0.45 eV. Within 1.5 eV of the Fermi level it is lowest (0.23) at the upper end of that range."]}, "run_times": {"this_property": ["Our DFT code, r²SCAN single point with density of states (9 atoms, 10×10×10 k-mesh, 19×19×19 k-mesh for the density of states): 76 s on 16 vCPUs (Intel Xeon)."]}}